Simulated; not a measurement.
{"formula": "Gd2CoSiI2", "space_group": "P3m1", "property": "magnetic ground state among collinear orders", "method": {"name": "r²SCAN+rVV10", "program": "dft", "known_error": "On oxides and halides that come out as metals without a U in our tests, it told rightly whether a magnet has a net moment or is an antiferromagnet in 25 of 44, and gave moments to 32 of 38 that have no magnetic order. Its competing phases and elements may have used any of our builds. Put on one zero, their energies agreed within 0.13 meV per atom in nine of ten, but about one magnetic run in fifty ended in another state."}, "notes": ["The moments are spins alone, and a site's is that within a sphere whose radius is about 0.4 of its atom's shortest bond.", "A label such as Gd1 counts that element's sites, in the structure's order.", "The values with spin–orbit coupling rest on a further run, with no atom moved and the spins started along c. All the others leave it out.", "The polarisation is averaged over about 0.1 eV.", "Moments that are too large can reverse the polarisation's sign, as they do in iron.", "In our tests, without rVV10, r²SCAN made most magnetic metals' net moments too large, a few by over half. A weak moment can be several times too large, and even a large one may not be real.", "Without a U, r²SCAN+rVV10 can turn an insulating oxide or halide with moments into a metal."], "caution": "Some of these results are doubtful; see the notes after them.", "structure": {"cell": {"a": 4.027, "c": 11.578}, "sites": [["Gd", "1a", 0, 0, 0], ["Gd", "1a", 0, 0, 0.3308], ["Co", "1b", "1/3", "2/3", 0.162], ["Si", "1c", "2/3", "1/3", 0.1688], ["I", "1b", "1/3", "2/3", 0.5156], ["I", "1c", "2/3", "1/3", 0.8158]], "relaxed_in": "r²SCAN+rVV10", "starting_structure": "a calculated one from the Open Quantum Materials Database"}, "values": {"magnetic_order": "ferrimagnetic", "kind_of_order_is_decided_in_this_method": false, "net_moment_μB_per_formula_unit": 13.7, "magnetisation_T": 0.98, "site_moments_μB": {"Gd1": 7.15, "Gd2": 7.12, "Co": -1.08, "Si": -0.06}, "spin_polarisation_at_fermi_level_percent": 46, "with_spin_orbit": {"sizes_of_spin_moments_μB": {"Gd": 7.11, "Co": 1.08}, "net_spin_moment_μB_per_formula_unit": 13.65}, "without_it_on_the_same_k_points": {"sizes_of_spin_moments_μB": {"Gd": 7.13, "Co": 1.08}, "net_spin_moment_μB_per_formula_unit": 13.69}, "list_of_orders": [{"order": "the ground state's order (spins opposed in none of the Co–Co pairs at 4.03 Å, none of the Gd1–Gd2 pairs at 3.83 Å, none at 7.75 Å and all of the Co–Gd1 pairs at 2.99 Å)", "energy_meV_per_magnetic_atom": 0}, {"order": "spins opposed in none of the Co–Co pairs at 4.03 Å, none of the Gd1–Gd2 pairs at 3.83 Å, all at 7.75 Å and all of the Co–Gd1 pairs at 2.99 Å", "energy_meV_per_magnetic_atom": 0.0}, {"order": "spins opposed in none of the Co–Co pairs at 4.03 Å, all of the Gd1–Gd2 pairs at 3.83 Å, none at 7.75 Å and all of the Co–Gd1 pairs at 2.99 Å (0.9 μB on Co)", "energy_meV_per_magnetic_atom": 26}]}, "ground_state": {"method": "r²SCAN+rVV10", "program": "dft", "energy_above_hull_meV_per_atom": 0}, "notes_on_the_results": {"notes": ["By their coarse meshes of k-points, the list's energies can be several meV off.", "The magnetic order is undecided, since the lowest states are too close to rank with confidence. One of them has opposed spins and no net moment, and the values are for another. Spins are opposed in all of the Co–Gd1 pairs at 2.99 Å and in all of the Co–Gd2 pairs at 3.04 Å.", "This is the lowest state found from 20 collinear starts. The list's distances and energies, per Gd or Co atom, are from rougher runs with fewer k-points, on the structure relaxed from parallel spins. Some spins of a parallel start turned over by themselves, so there is no relaxed parallel state to compare with. The list leaves out further states, from +26 up."]}}